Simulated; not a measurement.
{"formula": "MgPd2Cu", "space_group": "I4/mmm", "property": "optical response and colour of a metal", "method": {"name": "r²SCAN", "program": "dft", "known_error": "In our tests on 21 metals, its reflectance near 633 nm missed the measured one by 4 percentage points in the median, but by 19 to 28 in copper, TiN and AuAl₂, and in an earlier test by 38 in VN."}, "notes": ["The spectrum is that of independent particles, without local fields or spin–orbit coupling. The free electrons' damping isn't calculated, but taken as 0.1 eV. The transitions between bands are smeared by 0.1 eV, and their lifetimes, which would smooth peaks and dips, are left out.", "A reflectance is a flat surface's at normal incidence, and the colour is that of its mirror reflection in daylight. They and ε are means over polarisations. The film is free-standing and has that mean ε, and the sunlight is AM1.5G. The sphere is far smaller than the wavelength, and a value for a range is a mean over photon energy.", "r²SCAN puts the filled d bands of Cu too high, so any transitions from them begin too low, in a true metal by some tenths of an eV.", "The lowest plasmon is taken as the first energy at which ε₁ rises through zero with an ε₂ under 2, or under 5 if that zero is sharp."], "values": {"unscreened_plasma_energy_of_free_electrons_eV": 5.36, "least_unscreened_plasma_energy_over_polarisations_eV": 5.16, "polarisation_of_plasmon_and_onset": "none, as they are those of the mean ε", "lowest_plasmon_eV": null, "interband_onset_eV": null, "reflectance_percent": {"450 nm": 54, "550 nm": 60, "633 nm": 64, "650 nm": 65}, "permittivity_at_633_nm": {"ε1": -9.4, "ε2": 17}, "interband_ε2": {"0.5 eV": 26, "0.75 eV": 39, "1 eV": 36, "1.25 eV": 32, "1.5 eV": 28, "2 eV": 16, "3 eV": 9.6, "5 eV": 5.6}, "plasmonic_quality_−ε1/ε2_at_633_nm": 0.57, "colour_CIELAB": {"L*": 82, "a*": 1, "b*": 6, "C*": 6}, "sunlight_absorbed_by_an_opaque_piece_percent": 35, "daylight_through_a_10_nm_film_percent": 29, "width_of_hyperbolic_range_eV": 0.0, "absorption_of_a_small_sphere_in_water_um2_per_um3": {"400 to 700 nm": 21, "700 to 1350 nm": 4.5}, "mean_interband_ε2_from_800_to_2500_nm": 34}, "structure": {"cell": {"a": 4.29, "c": 12.338}, "sites": [["Mg", "4e", 0, 0, 0.1275], ["Pd", "4c", 0, 0.5, 0], ["Pd", "4d", 0, 0.5, 0.25], ["Cu", "4e", 0, 0, 0.3771]], "relaxed_in": "r²SCAN", "starting_structure": "a calculated one, made by putting other elements into a structure from the Materials Project or the Crystallography Open Database and relaxing it with the learned potential PET-OMat"}, "ground_state": {"method": "r²SCAN", "program": "dft", "energy_above_hull_meV_per_atom": 0, "magnetic_order": "none"}, "notes_on_the_results": {"notes": ["The free electrons' plasma energy is 5.36 eV (5.5 across c and 5.2 along c). The mean ε₁ first rises through zero at 7.00 eV, but with an ε₂ of 2.4 that is too damped to count as a plasmon. With such a loss a zero counts only if its width is under a fifth of its energy, and this one's width is 6.33 eV. The mean ε has no plasmon up to 24 eV.", "Up to 8 eV, the mean ε₂ of the transitions between bands has a local peak of 38 at 0.8 eV. It is already over 1 at 0.3 eV, the lowest energy that is looked at, so no onset is given.", "The absorption of a small sphere of it in water has no strong, clear peak between 0.5 and 5 eV, but rises to 80 μm² per μm³ by 5 eV. The sphere's plasmon needs ε₁ near −3.5 and a small ε₂.", "From 6.97 eV to 7.15 eV, ε₁ is negative for one polarisation and positive for another. But to count as hyperbolic it has to be larger in size than ε₂ in both, and no such range is 0.05 eV wide. Within that stretch it comes nearest at 7.04 eV, where ε is 0.08 + 2.4i across c and −0.09 + 2.4i along c."]}, "run_times": {"this_property": ["r²SCAN single point with independent-particle optics (8 atoms, 512 k-points, 122 bands, k·p interpolation between the k-points): 84 s on 4 vCPUs (AMD EPYC)."]}}